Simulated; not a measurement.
{"formula": "Sr2Ir4ZnSn3", "space_group": "P-4m2", "property": "Mössbauer parameters", "of": {"nucleus": "119Sn"}, "method": {"name": "r²SCAN", "program": "dft", "known_error": "In our tests its isomer shifts missed 27 measured ones by 0.12 mm/s on average, and its splittings were typically a quarter off, and too large for tin(II)."}, "notes": ["The parameters are for atoms at rest. Velocities are for the γ ray of 23.87 keV. The splitting has the sign of eQVzz, for the excited level's tabulated quadrupole moment Q of −132 mb (Stone, IAEA, INDC(NDS)-0833, 2021). A site's number counts its element's sites in the structure's order.", "The isomer shift is against CaSnO₃ or SnO₂, from the density at the nucleus by a straight line that is fitted to the measured shifts of 27 sites. How well it ranks similar crystals hasn't been tested.", "Spin–orbit coupling is left out, which can move the gradients at and beside Ir and Sn. In our tests it moved some heavy elements' by next to nothing, and Bi's in Bi₂Se₃ by over half."], "structure": {"cell": {"a": 4.43, "c": 10.913}, "sites": [["Sr", "2g", 0, 0.5, 0.2518], ["Ir", "1a", 0, 0, 0], ["Ir", "1b", 0.5, 0.5, 0], ["Ir", "2g", 0, 0.5, 0.6281], ["Zn", "1c", 0.5, 0.5, 0.5], ["Sn", "1d", 0, 0, 0.5], ["Sn", "2g", 0, 0.5, 0.8698]], "relaxed_in": "r²SCAN", "starting_structure": "a calculated one from the Alexandria database"}, "values": {"sites": {"Sn1": {"isomer_shift_mm_per_s": 1.65, "quadrupole_splitting_mm_per_s": 0.36, "Vzz_1e21_V_per_m2": -4.32, "asymmetry": 0, "Vzz_axis": "along c"}, "Sn2": {"isomer_shift_mm_per_s": 1.51, "quadrupole_splitting_mm_per_s": 0.55, "Vzz_1e21_V_per_m2": -6.62, "asymmetry": 0.03, "Vzz_axis": "along c (towards a neighbouring Ir)"}}, "mean_isomer_shift_mm_per_s": 1.56}, "ground_state": {"method": "r²SCAN", "program": "dft", "energy_above_hull_meV_per_atom": 15, "magnetic_order": "none"}, "notes_on_the_results": {"notes": ["By Löwdin's projections, Sn1's valence shell holds 1.37 s and 2.83 p electrons, of which the p orbital along the axis of Vzz holds 0.94 electrons, and the two across it 0.94 each on average; Sn2's valence shell holds 1.30 s and 2.81 p electrons, of which the p orbital along the axis of Vzz holds 0.96 electrons, and the two across it 0.92 each on average. These counts move charge from anions to cations, so they compare only between sites with like neighbours, and to about 0.03 electron. In our tests an imbalance of under 0.2 electron followed the gradient poorly. In a few test crystals an s electron was worth about +3.6 mm/s of shift, and a p electron −0.4."]}, "run_times": {"this_property": ["r²SCAN single point with electric field gradients (10 atoms, 1,960 k-points): 28 s on 16 vCPUs (AMD EPYC).", "r²SCAN single point with electric field gradients (10 atoms, 800 k-points): 58 s on 4 vCPUs (AMD EPYC).", "r²SCAN single point (10 atoms, 384 k-points): 46 s on 4 vCPUs (AMD EPYC).", "Together these used 14 vCPU-minutes."]}}